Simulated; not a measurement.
{"formula": "HfZrAs2Se2", "space_group": "Imm2", "property": "band gap", "method": {"name": "HSE06, without phonons or spin–orbit coupling, but for the values that name the coupling", "program": "dft", "known_error": "In our tests HSE06 closed several narrow gaps, of up to 0.3 eV, and an optical one of 0.75 eV. A zero can also be false where the real crystal has a lower symmetry."}, "notes": ["The calculation keeps the crystal's symmetry, so it could miss a gap that needs orbitals or charges to order, or atoms to pair."], "structure": {"cell": {"a": 3.672, "b": 5.219, "c": 12.787}, "sites": [["Hf", "2a", 0, 0, 0], ["Zr", "2a", 0, 0, 0.2633], ["As", "4d", 0, 0.2377, 0.631], ["Se", "2b", 0, 0.5, 0.3442], ["Se", "2b", 0, 0.5, 0.9222]], "relaxed_in": "r²SCAN", "starting_structure": "a calculated one from the Open Quantum Materials Database"}, "values": {"band_gap_eV": 0.0, "band_gap_with_spin_orbit_eV": 0.0}, "ground_state": {"method": "r²SCAN", "program": "dft", "energy_above_hull_meV_per_atom": 23, "band_gap_eV": 0.0, "band_gap_with_spin_orbit_eV": 0.0, "magnetic_order": "none"}, "notes_on_the_results": {"notes": ["The valence and conduction bands overlap, by at least 0.25 eV.", "When HSE06 is made self-consistent with spin–orbit coupling, any gap is still under 0.05 eV."]}, "run_times": {"this_property": ["HSE06 single point with band energies (6 atoms, 135 k-points, bands at 11 k-points): 31 s on 16 vCPUs (AMD EPYC).", "HSE06+SOC single point with band energies (6 atoms, 135 k-points, bands at 4 k-points): 3.2 min on 16 vCPUs (AMD EPYC).", "Together these used 60 vCPU-minutes."]}}